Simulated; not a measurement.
{"formula": "C18H12Cl2N2O4", "space_group": "P-1", "property": "relaxed structure and formation energy", "method": {"name": "r²SCAN+rVV10", "program": "dft", "known_error": "On molecular and organic crystals with hydrogen in our tests, none with a Hubbard U, it put 14 formation energies 0.1 eV per atom below their measured enthalpies, and made volumes 5% too small, on average. Its competing phases and elements may have used any of our builds. Put on one zero, their energies agreed within 0.13 meV per atom in nine of ten, but about one magnetic run in fifty ended in another state."}, "notes": ["The hull is built from a list of measured and predicted phases of these elements, in the same method. Most of those were relaxed by a learned potential and then loosely by DFT, which in a few left the potential's cell as it was.", "The formation energy leaves out zero-point energy, which matters with so much hydrogen, and in our tests those of compounds rich in N–H bonds lay 0.06 to 0.19 eV per atom below their measured enthalpies.", "The cohesive energy is relative to free atoms, and not to free molecules.", "An organic compound can lie far above the hull and still keep, since its bonds change only over high barriers.", "The groups are judged by their atoms' distances, and leave out bonds to metals.", "A label such as C1 counts that element's sites, in the structure's order.", "The formation energy is relative to graphite, H₂ molecules, O₂ molecules, N₂ molecules and Cl₂ molecules.", "Our list of phases has no other structure of this formula, so none was compared."], "caution": "Some of these results are doubtful; see the notes after them.", "structure": {"cell": {"a": 3.741, "b": 9.692, "c": 11.175, "alpha": 111.87, "beta": 92.17, "gamma": 97.51}, "sites": [["C", "2i", 0.0098, 0.0361, 0.0645], ["C", "2i", 0.1718, 0.1919, 0.1303], ["C", "2i", 0.2673, 0.399, 0.3314], ["C", "2i", 0.2652, 0.8605, 0.4875], ["C", "2i", 0.3227, 0.8953, 0.3777], ["C", "2i", 0.377, 0.278, 0.0736], ["C", "2i", 0.4567, 0.9746, 0.6182], ["C", "2i", 0.4747, 0.5747, 0.8516], ["C", "2i", 0.4745, 0.4877, 0.2797], ["H", "2i", 0.0473, 0.8063, 0.7022], ["H", "2i", 0.0983, 0.0191, 0.8734], ["H", "2i", 0.207, 0.4358, 0.4313], ["H", "2i", 0.3125, 0.5074, 0.8944], ["H", "2i", 0.4245, 0.2278, 0.9724], ["H", "2i", 0.4022, 0.3987, 0.6595], ["O", "2i", 0.0746, 0.7466, 0.4898], ["O", "2i", 0.4011, 0.9417, 0.7146], ["N", "2i", 0.1235, 0.2572, 0.2573], ["Cl", "2i", 0.1137, 0.7695, 0.2273]], "relaxed_in": "r²SCAN+rVV10", "before_relaxation": {"source": "a measured one from the Crystallography Open Database", "space_group": "P-1", "cell": {"a": 3.906, "b": 9.855, "c": 11.245, "alpha": 111.7, "beta": 91.34, "gamma": 99.69}, "sites": [["C", "2i", 0.0072, 0.0349, 0.0626], ["C", "2i", 0.1731, 0.1906, 0.1306], ["C", "2i", 0.2628, 0.3945, 0.3295], ["C", "2i", 0.2681, 0.8618, 0.487], ["C", "2i", 0.3273, 0.8976, 0.3786], ["C", "2i", 0.3822, 0.2767, 0.076], ["C", "2i", 0.4544, 0.974, 0.6176], ["C", "2i", 0.4696, 0.5784, 0.8492], ["C", "2i", 0.4733, 0.4827, 0.2798], ["H", "2i", 0.047, 0.803, 0.708], ["H", "2i", 0.088, 0.018, 0.885], ["H", "2i", 0.203, 0.433, 0.424], ["H", "2i", 0.33, 0.517, 0.886], ["H", "2i", 0.422, 0.235, 0.991], ["H", "2i", 0.422, 0.417, 0.669], ["O", "2i", 0.078, 0.7485, 0.4885], ["O", "2i", 0.3955, 0.94, 0.713], ["N", "2i", 0.1184, 0.2538, 0.2558], ["Cl", "2i", 0.1224, 0.7721, 0.2296]]}}, "values": {"formation_energy_eV_per_atom": -0.192, "energy_above_hull_meV_per_atom": 308, "cohesive_energy_eV_per_atom": 5.2, "band_gap_eV": 0.99, "gap_is_direct": false, "least_direct_gap_eV": 1.1, "density_g_per_cm3": 1.75, "volume_Å3_per_atom": 9.77, "magnetic_order": "none", "covalent_groups_of_non_metals_per_formula_unit": {"C12H12N2": 1, "C6Cl2O4": 1}, "dimensions_of_bonding": 0, "is_polar": false, "nearest_neighbours_Å": {"H–N": 1.06, "C–H": 1.08, "C–O": 1.24, "C–C": 1.34, "C–N": 1.34, "C–Cl": 1.75}, "neighbours": {"C1, C6, C8 and C9": "1 H at 1.08 Å and 2 C at 1.34 to 1.44 Å (C–C–C 118 to 123°)", "C2": "1 N at 1.35 Å and 2 C at 1.40 and 1.44 Å", "C3": "1 H at 1.08 Å, 1 N at 1.34 Å and 1 C at 1.38 Å (N–C–C 121°)", "C4 and C7": "1 O at 1.24 to 1.25 Å and 2 C at 1.40 to 1.54 Å", "C5": "2 C at 1.40 and 1.41 Å (123° apart) and 1 Cl at 1.75 Å", "H1": "1 N at 1.06 Å, facing 1 O at 1.70 Å (N–H···O 152°)", "H2, H3, H4, H5 and H6": "1 C at 1.08 Å", "O1 and O2": "1 C at 1.24 to 1.25 Å", "N": "1 H at 1.06 Å and 2 C at 1.34 and 1.35 Å (C–N–C 123°)", "Cl": "1 C at 1.75 Å"}, "lowest_mixture_of_other_formulas": [{"formula": "C", "share_of_atoms": 0.447}, {"formula": "NH4Cl", "space_group": "P-43m", "share_of_atoms": 0.316, "formation_energy_eV_per_atom": -0.706, "structure_is_from": "the Materials Project"}, {"formula": "H2O", "space_group": "R-3", "share_of_atoms": 0.158, "formation_energy_eV_per_atom": -1.067, "structure_is_from": "the Materials Project"}, {"formula": "CO2", "space_group": "Pa-3", "share_of_atoms": 0.079, "formation_energy_eV_per_atom": -1.384, "structure_is_from": "the Materials Project"}], "energy_above_that_mixture_meV_per_atom": 308}, "measured": ["Measured at 293 K: a = 3.906 Å, b = 9.855 Å, c = 11.245 Å, α = 111.70°, β = 91.34° and γ = 99.69° (Zaman et al., Chemical Communications (Cambridge, United Kingdom), 1999; COD 7110545). The relaxed volume is 6.0% smaller. In the measured cell, the relaxed fractional coordinates put every atom but H within 0.06 Å of its measured place, and every H within 0.20 Å. A measured place of H is often rough, above all where it was found with X-rays, which hardly see H and put it too near the atom that it is bonded to.", "Measured: volume 10.39 Å³/atom (293 K, diffraction)."], "notes_on_the_results": {"notes": ["DFT reaches this structure both by itself and after a learned potential has taken the relaxation's first steps. No distortion of lower symmetry was looked for, except any that an order of spins or orbitals brings, so the crystal may be unstable against one.", "Its volume ends 6% smaller than in the measured structure from which it began. The calculation leaves out thermal and zero-point expansion.", "The strongest bonds, judged by their lengths, form separate C₁₂H₁₂N₂ and C₆O₄Cl₂ groups, and the shortest contact between those is H–O at 1.70 Å. Between atoms other than H it is O–N at 2.68 Å.", "No moments survive from a start with parallel spins.", "The band gap is indirect, from a point near k = (0.18, −0.47, 0.33) to the zone-boundary point k = (0.5, −0.5, 0). The least direct gap lies at a point near k = (0.47, −0.57, 0.37). Here k is in the reciprocal axes of the conventional cell.", "In our tests on crystals of molecules, so narrow a gap in r²SCAN+rVV10 was typically 25 to 40% narrower than HSE06's, which may itself be too narrow."]}, "run_times": {"relaxation_and_ground_state": ["The learned potential PET-MAD, first guess at the structure, which DFT may not use (38 atoms): 29 s on 4 vCPUs (AMD EPYC).", "r²SCAN+rVV10 single point, 2 runs (38 atoms, 30 k-points, spin-polarised): 15 to 20 s each on 16 vCPUs (Intel Xeon).", "r²SCAN+rVV10 relaxation, 5 runs (38 atoms): from 7 s (32 k-points, 6 steps) to 48 s (120 k-points, 2 steps) on 16 vCPUs, summing to 1.7 min.", "r²SCAN+rVV10 single point with band energies, 2 runs (38 atoms, 84 k-points): 22 s (bands at 53 k-points) and 35 s (bands at 194 k-points) on 16 vCPUs (Intel Xeon).", "Together these used 54 vCPU-minutes."]}}